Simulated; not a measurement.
{"formula": "Y11Ni4Al9", "space_group": "Cmmm", "property": "relaxed structure and formation energy", "method": {"name": "r²SCAN", "program": "dft", "known_error": "On alloys and other crystals with few anions or none in our tests, it missed measured formation enthalpies by 0.05 eV per atom and volumes by 1.5% on average. Its competing phases and elements may have used any of our builds. Put on one zero, their energies agreed within 0.13 meV per atom in nine of ten, but about one magnetic run in fifty ended in another state."}, "notes": ["A learned potential took the relaxation's first steps, and DFT finished it. No distortion of lower symmetry was looked for, except any that an order of spins or orbitals brings, so the crystal may be unstable against one.", "The hull is built from a list of measured and predicted phases of these elements, in the same method. Most of those were relaxed by a learned potential and then loosely by DFT, which in a few left the potential's cell as it was.", "In our tests the cohesive energies of 22 transition metals missed by 0.4 eV per atom on average, and a compound carries its elements' errors in proportion.", "The states at the Fermi level are averaged over about 0.1 eV.", "A label such as Y1 counts that element's sites, in the structure's order.", "The formation energy is relative to hcp Y (ferromagnetic in r²SCAN, unlike the real metal; the moments lower that metal by about 40 meV per Y atom), ferromagnetic fcc Ni and fcc Al.", "Our list of phases has no other structure of this formula, so none was compared."], "values": {"formation_energy_eV_per_atom": -0.499, "energy_above_hull_meV_per_atom": 7, "cohesive_energy_eV_per_atom": 4.51, "band_gap_eV": 0.0, "states_at_fermi_level_per_eV_per_atom": 0.46, "unenhanced_sommerfeld_coefficient_mJ_per_K2_per_mol_of_atoms": 1.08, "density_g_per_cm3": 4.67, "volume_Å3_per_atom": 21.59, "magnetic_order": "none", "dimensions_of_bonding": 3, "is_polar": false, "nearest_neighbours_Å": {"Y–Ni": 2.7, "Ni–Al": 2.78, "Y–Al": 3.06}, "neighbours": {"Y1": "8 Al at 3.11 Å and 4 Y (2 at 3.43 and 2 at 3.55 Å) [cuboctahedron]", "Y2 and Y4": "4 Ni at 2.82 to 2.84 Å, 6 Al at 3.17 to 3.18 Å and 2 Y at 3.55 Å", "Y3": "8 Al (4 at 3.14 and 4 at 3.41 Å) and 5 Y (2 at 3.38, 1 at 3.43 and 2 at 3.55 Å)", "Y5": "2 Ni at 2.70 Å (82° apart), 6 Al (2 at 3.06, 2 at 3.10 and 2 at 3.35 Å) and 4 Y (1 at 3.31, 1 at 3.38 and 2 at 3.55 Å)", "Ni": "6 Y (2 at 2.70, 2 at 2.82 and 2 at 2.84 Å) and 3 Al (1 at 2.78, 1 at 2.82 and 1 at 3.05 Å)", "Al1": "4 Ni at 3.05 Å and 8 Y at 3.18 Å", "Al2 and Al3": "1 Al at 2.79 to 2.86 Å, 1 Ni at 2.78 to 2.82 Å and 8 Y at 3.06 to 3.41 Å"}, "shortest_distances_of_other_pairs_Å": {"Ni–Ni": 3.55}, "lowest_mixture_of_other_formulas": [{"formula": "Y8NiAl3", "space_group": "P6_3mc", "share_of_atoms": 0.5, "formation_energy_eV_per_atom": -0.332, "structure_is_by_analogy": true}, {"formula": "YNiAl2", "space_group": "Cmcm", "share_of_atoms": 0.5, "formation_energy_eV_per_atom": -0.681, "structure_is_from": "the Materials Project"}], "energy_above_that_mixture_meV_per_atom": 7}, "structure": {"cell": {"a": 13.93, "b": 20.941, "c": 3.552}, "sites": [["Y", "2a", 0, 0, 0], ["Y", "4g", 0.3105, 0, 0], ["Y", "4i", 0, 0.1638, 0], ["Y", "4i", 0, 0.3743, 0], ["Y", "8p", 0.2422, 0.1712, 0], ["Ni", "8q", 0.1555, 0.3977, 0.5], ["Al", "2c", 0.5, 0, 0.5], ["Al", "8q", 0.1001, 0.2682, 0.5], ["Al", "8q", 0.1516, 0.0683, 0.5]], "relaxed_in": "r²SCAN", "before_relaxation": {"source": "a calculated one from the Alexandria database", "space_group": "Cmmm", "cell": {"a": 13.968, "b": 21.003, "c": 3.567}, "sites": [["Y", "2a", 0, 0, 0], ["Y", "4g", 0.3102, 0, 0], ["Y", "4i", 0, 0.1638, 0], ["Y", "4i", 0, 0.3742, 0], ["Y", "8p", 0.2416, 0.1711, 0], ["Ni", "8q", 0.1552, 0.3978, 0.5], ["Al", "2c", 0.5, 0, 0.5], ["Al", "8q", 0.1008, 0.2678, 0.5], ["Al", "8q", 0.1503, 0.0686, 0.5]]}}, "notes_on_the_results": {"notes": ["The relaxed crystal is itself among the listed phases, one built by analogy with a form of Y₁₁Ni₄In₉.", "No lower state came from starting with parallel spins."]}, "run_times": {"relaxation_and_ground_state": ["The learned potential PET-OMat, first guess at the structure, which DFT may not use (24 atoms): 10 s on 4 vCPUs (AMD EPYC).", "r²SCAN single point, 2 runs (24 atoms): 24 s (64 k-points, light settings) and 28 s (20 k-points, spin-polarised) on 4 vCPUs (AMD EPYC).", "r²SCAN single point, 3 runs (24 atoms): from 14 s (168 k-points) to 17 s (64 k-points, spin-polarised, light settings) on 16 vCPUs (AMD EPYC), summing to 46 s.", "r²SCAN relaxation (24 atoms, 99 k-points, 5 steps): 24 s on 16 vCPUs (AMD EPYC).", "r²SCAN single point with band energies (24 atoms, 108 k-points, bands at 104 k-points): 31 s on 16 vCPUs (AMD EPYC).", "Together these used 31 vCPU-minutes."]}}